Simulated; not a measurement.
{"formula": "Mg7Pd2Ga2", "space_group": "C2/m", "property": "plasma frequency and Fermi velocity", "method": {"name": "r²SCAN", "program": "The DFT code and BoltzTraP2 26.3.1", "known_error": "In our tests on 28 metals, its plasma frequencies missed the measured ones by 13% in the median and were mostly too high, most of all in the magnets Fe and FeSn, at 1.7 and 2.6 times the measured."}, "notes": ["BoltzTraP2 interpolated the bands from 2186 irreducible k-points. The sums over the Fermi surface are at 300 K, without spin–orbit coupling. The plasma frequency is Drude's, unscreened. All electrons are taken to have one mean free path λ, which isn't calculated. Correlations that make electrons heavier are left out."], "structure": {"cell": {"a": 7.18, "b": 8.236, "c": 7.13, "beta": 106.31}, "sites": [["Mg", "2a", 0, 0, 0], ["Mg", "4i", 0.1673, 0, 0.4286], ["Mg", "8j", 0.2023, 0.3133, 0.1785], ["Pd", "4i", 0.3828, 0, 0.1763], ["Ga", "4h", 0, 0.3071, 0.5]], "relaxed_in": "r²SCAN", "starting_structure": "a calculated one from the Alexandria database"}, "values": {"plasma_frequency_eV": 5.29, "rms_fermi_velocity_1e5_m_per_s": 8.34, "resistivity_times_mean_free_path_1e-16_ohm_m2": 15.8, "lowest_plasma_frequency_eV": 4.78, "highest_plasma_frequency_eV": 5.65, "resistivity_times_mean_free_path_along_best_axis_1e-16_ohm_m2": 14.2, "resistivity_times_mean_free_path_along_worst_axis_1e-16_ohm_m2": 19.1}, "ground_state": {"method": "r²SCAN", "program": "dft", "energy_above_hull_meV_per_atom": 5, "magnetic_order": "none"}, "notes_on_the_results": {"notes": ["The plasma frequency is 5.65 eV along b, 5.41 at 7° from [101] and 4.78 at 8° from [10−1], with a root mean square of 5.29. On their own k-mesh, these sums have 0.28 states per eV and atom at the Fermi level.", "The resistivity times λ is 14.2 × 10⁻¹⁶ Ω m² along b, 14.8 at 12° from [101] and 19.1 at 12° from [10−1], with a harmonic mean of 15.8."]}, "run_times": {"this_property": ["r²SCAN single point with band energies, 8 runs (11 atoms, 245 k-points): from 12 s (bands at 113 k-points) to 34 s (bands at 1,093 k-points) on 16 vCPUs (AMD EPYC), summing to 2.7 min.", "BoltzTraP2, band interpolation and Boltzmann transport, 4 runs (11 atoms, 4 bands): from 7 s (113 irreducible k-points) to 24 s (2,186 irreducible k-points) on 4 vCPUs (Intel Xeon), summing to 50 s.", "Together these used 47 vCPU-minutes."]}}